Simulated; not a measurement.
{"formula": "SrLaMgTaO6", "space_group": "Pc", "property": "piezoelectric response", "method": {"name": "r²SCAN, from the Berry phases and stresses of strained cells, the Born charges and the vibrations at Γ, at 0 K", "program": "dft", "known_error": "In our tests of r²SCAN on three crystals like wurtzite, d₃₃ was 2 to 20% from the measured one, and a soft crystal's coefficients, or those whose electrons' and atoms' parts largely cancel, can be much further off."}, "notes": ["The coefficients are the independent ones of one domain, in Voigt's notation, with x along a and y in the plane of a and b. e is for a held strain, and d for a free crystal. Both change sign in the inverted crystal.", "The values leave out spin–orbit coupling.", "The remaining notes are on the crystal's structure and ground state.", "In a wide-gap oxide of Ti, V, Nb, Ta, Mo or W, the gap in r²SCAN is typically 0 to 15% below the measured edge of absorption, by our tests."], "values": {"largest_longitudinal_e_C_per_m2": 0.34, "largest_longitudinal_d_pC_per_N": 1.8, "largest_shear_d_pC_per_N": 3.1, "size_of_hydrostatic_d_pC_per_N": 0.9, "largest_longitudinal_g_mV_m_per_N": 8.7, "largest_thickness_coupling_k2_percent": 0.2, "largest_shear_thickness_coupling_k2_percent": 0.3, "largest_clamped_film_e31f_C_per_m2": 0.29, "largest_harvesting_figure_GPa": 0.4, "e_C_per_m2": {"e11": -0.27, "e12": -0.01, "e13": -0.02, "e15": 0.16, "e24": -0.26, "e26": -0.13, "e31": 0.04, "e32": -0.13, "e33": -0.19, "e35": -0.04}, "d_pC_per_N": {"d11": -1.3, "d12": 0.3, "d13": 0.4, "d15": 1.8, "d24": -2.6, "d26": -1.8, "d31": 0.7, "d32": -0.5, "d33": -0.9, "d35": -0.5}, "elastic_constants_GPa": {"C11": 276, "C12": 93.2, "C13": 112, "C22": 234, "C23": 91.1, "C33": 250, "C44": 99.2, "C55": 94.1, "C66": 71.6, "C15": 2.5, "C25": 0.2, "C35": -0.7, "C46": 1.9}}, "structure": {"cell": {"a": 5.629, "b": 5.666, "c": 9.751, "beta": 125.24}, "sites": [["Sr", "2a", 0, 0.2248, 0], ["La", "2a", 0.4856, 0.2854, 0.4982], ["Mg", "2a", 0.2448, 0.248, 0.7501], ["Ta", "2a", 0.7448, 0.247, 0.2497], ["O", "2a", 0.0004, 0.4804, 0.7882], ["O", "2a", 0.068, 0.0427, 0.2914], ["O", "2a", 0.4407, 0.4652, 0.2169], ["O", "2a", 0.5013, 0.0345, 0.7092], ["O", "2a", 0.5651, 0.2691, 0.0067], ["O", "2a", 0.9074, 0.2355, 0.4943]], "relaxed_in": "r²SCAN", "starting_structure": "a calculated one from the Materials Project"}, "ground_state": {"method": "r²SCAN", "program": "dft", "energy_above_hull_meV_per_atom": 0, "magnetic_order": "none"}, "notes_on_the_results": {"notes": ["The longitudinal e is largest in size along (x, y, z) = (−0.95, 0.00, 0.33), at +0.34 C/m². Of that, +0.18 comes from the electrons with the atoms held, and +0.16 from the atoms' shifts, to which the vibration at 267 cm⁻¹ (74% O and 23% Ta, by kinetic energy) gives +0.12.", "A plate's most nearly longitudinal thickness vibration has a coupling k² of up to 0.2%, with the plate's normal along (x, y, z) = (−0.95, 0.00, 0.32). Along it, the static permittivity with the cell held is 22.8, and the stiffness against stretching is 278 GPa. A shear thickness vibration's k² is up to 0.3%, with the normal along (x, y, z) = (−0.46, 0.76, 0.45). Its motion is along (x, y, z) = (0.85, 0.20, 0.48), with an e of 0.24 C/m² in size and a stiffness at zero field of 82.0 GPa. The static permittivity along that normal is 24.4.", "In a film that its substrate holds in the plane, the transverse coefficient e₃₁,f, which is the charge on its faces for a stretch in the plane, is up to 0.29 C/m² in size, with the film's normal along (x, y, z) = (0.79, 0.61, −0.09). With that normal, e₃₁,f is +0.29 C/m² for a stretch along (x, y, z) = (0.48, −0.51, 0.71), against −0.11 for one across that. Of the +0.29, +0.08 comes from the electrons with the atoms held, and +0.21 from the atoms' shifts, to which the vibration at 143 cm⁻¹ (57% O, 19% Sr and 17% Ta, by kinetic energy) gives +0.14. The harvesting figure e₃₁,f²/ε is up to 0.40 GPa, with the normal along (x, y, z) = (−0.81, 0.57, 0.14), where the film's relative permittivity is 23.7.", "In size, the largest longitudinal d is 1.8 pC/N, along (x, y, z) = (−0.94, 0.00, 0.35). The largest voltage coefficient g of a plate with electrodes on its faces, which is d over the free crystal's permittivity, both along its normal, is 8.7 mV m/N, along (x, y, z) = (−0.94, 0.00, 0.35). The largest shear coefficient of any cut is 3.1 pC/N in size, with the field along b, and the shear in a plane that contains the field. The hydrostatic coefficient, which is the polarisation that an equal pressure on all sides gives, is 0.9 pC/N in size."]}, "run_times": {"this_property": ["r²SCAN DFPT Γ-point phonons, permittivity and Born charges with their ground state (20 atoms, 36 k-points, further k-points of its own for the field's response): 65 s on 16 vCPUs (AMD EPYC).", "r²SCAN single point with Berry-phase polarisation, 5 runs (20 atoms, 100 k-points): 35 to 38 s each on 4 vCPUs (AMD EPYC), summing to 3.0 min.", "r²SCAN single point with Berry-phase polarisation, 4 runs (20 atoms, 100 k-points): 12 to 20 s each on 16 vCPUs (AMD EPYC), summing to 70 s.", "Together these used 48 vCPU-minutes."]}}